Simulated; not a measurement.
{"formula": "YTi4Co5", "space_group": "P4/mmm", "property": "Bader charges", "method": {"name": "r²SCAN, with Bader's analysis of the density", "program": "our DFT code", "known_error": "In our tests on over 100 crystals, our DFT code's and VASP's mean charges of an element differed by 0.01 e in the median, and by about 0.3 e at most, in perchlorates, where our DFT code's match a calculation with all the electrons."}, "notes": ["Sites are numbered by element in the order of the structure's list, and are given only where an element's atoms differ by 0.05 e or more.", "A Bader charge is not an oxidation state: in a salt it's usually smaller, and in an alloy it also counts how the atoms share the space.", "Our own script averages the atoms' charges, and gives any maximum of the density on a bond between two like atoms of a non-metal or metalloid to those atoms.", "Electrons between the atoms, as in an electride, count as an atom's unless the density has a maximum there.", "The remaining notes are on the crystal's structure and ground state.", "r²SCAN puts the magnetic metals Cr, Fe and Co too low in energy beside many of their compounds, so one that has been made can seem unstable, most of all where that element is among its competing phases.", "r²SCAN can give a metal moments that are too large, or that the real one lacks, and can choose the wrong order."], "caution": "The crystal's structure or ground state is in some doubt; see the notes after the results.", "structure": {"cell": {"a": 3.045, "c": 15.517}, "sites": [["Y", "1a", 0, 0, 0], ["Ti", "2g", 0, 0, 0.2125], ["Ti", "2g", 0, 0, 0.4046], ["Co", "1d", 0.5, 0.5, 0.5], ["Co", "2h", 0.5, 0.5, 0.1283], ["Co", "2h", 0.5, 0.5, 0.3112]], "relaxed_in": "r²SCAN", "starting_structure": "a calculated one from the Alexandria database"}, "values": {"mean_charges_e": {"Y": 1.35, "Ti": 1.32, "Co": -1.33}, "charges_of_unlike_sites_e": {"Co1": -1.3, "Co2": -1.4, "Co3": -1.27}, "mean_basin_volumes_Å3": {"Y": 15.0, "Ti": 10.0, "Co": 17.7}}, "ground_state": {"method": "r²SCAN", "program": "our DFT code", "energy_above_hull_meV_per_atom": 32, "magnetic_order": "ferromagnetic", "kind_of_order_is_decided_in_this_method": false}, "notes_on_the_results": {"notes": ["The remaining notes are on the crystal's structure and ground state.", "The magnetic order is undecided, since the lowest states are too close to rank with confidence."]}, "run_times": {"this_property": ["Our DFT code, r²SCAN single point with Bader charges (10 atoms, 676 k-points, spin-polarised): 33 s on 16 vCPUs (AMD EPYC)."]}}